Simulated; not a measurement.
{"formula": "Sr3Mn2Cu2P4", "space_group": "P-3m1", "property": "magnetic ground state among collinear orders", "method": {"name": "r²SCAN", "program": "dft", "known_error": "On metals of V to Ni other than oxides and halides in our tests, it told rightly whether a magnet has a net moment or is an antiferromagnet in 82 of 96, made strong magnets' net moments 14% too large on average, and gave moments to 13 of 22 that have no magnetic order. Its competing phases and elements may have used any of our builds. Put on one zero, their energies agreed within 0.13 meV per atom in nine of ten, but about one magnetic run in fifty ended in another state."}, "notes": ["The moments are spins alone, and a site's is that within a sphere whose radius is about 0.4 of its atom's shortest bond.", "Plain r²SCAN's moments in the antiferromagnetic metals that we tested were about right where the measured ones are large, but 1 to 2 μB too high where those are about 2 μB or less. Plain r²SCAN also gives moments, small or large, to many metals that have no magnetic order."], "caution": "Some of these results are doubtful; see the notes after them.", "structure": {"cell": {"a": 4.124, "c": 15.597}, "sites": [["Sr", "1a", 0, 0, 0], ["Sr", "2c", 0, 0, 0.2721], ["Mn", "2d", "1/3", "2/3", 0.4475], ["Cu", "2d", "1/3", "2/3", 0.8634], ["P", "2d", "1/3", "2/3", 0.136], ["P", "2d", "1/3", "2/3", 0.6013]], "relaxed_in": "r²SCAN", "starting_structure": "a calculated one from the Alexandria database"}, "values": {"magnetic_order": "antiferromagnetic", "kind_of_order_is_decided_in_this_method": true, "net_moment_μB_per_formula_unit": 0.0, "site_moments_μB": {"Mn": [3.86, -3.86]}, "list_of_orders": [{"order": "spins opposed in 2/3 of the Mn–Mn pairs at 3.02 Å, 1/3 at 5.13 Å and 2/3 at 14.07 Å", "energy_meV_per_magnetic_atom": -340}, {"order": "spins opposed in 2/3 of the Mn–Mn pairs at 3.02 Å, none at 5.13 Å and 1/3 at 14.07 Å", "energy_meV_per_magnetic_atom": -329}, {"order": "spins opposed in 5/6 of the Mn–Mn pairs at 3.02 Å, half at 5.13 Å and 5/6 at 14.07 Å", "energy_meV_per_magnetic_atom": -329}, {"order": "spins opposed in 2/3 of the Mn–Mn pairs at 3.02 Å, none at 5.13 Å and 2/3 at 14.07 Å", "energy_meV_per_magnetic_atom": -328}, {"order": "spins opposed in all of the Mn–Mn pairs at 3.02 Å, all at 5.13 Å and none at 14.07 Å", "energy_meV_per_magnetic_atom": -316}, {"order": "the ground state's order (spins opposed in all of the Mn–Mn pairs at 3.02 Å, all at 5.13 Å and all at 14.07 Å)", "energy_meV_per_magnetic_atom": -315}, {"order": "parallel spins", "energy_meV_per_magnetic_atom": 0}]}, "ground_state": {"method": "r²SCAN", "program": "dft", "energy_above_hull_meV_per_atom": 8}, "notes_on_the_results": {"notes": ["By their coarse meshes of k-points, the list's energies can be several meV off.", "Spins are opposed in all of the Mn–Mn pairs at 2.89 Å and in none at 4.12 Å. The spins form alternating (001) layers, 1.6 to 14.0 Å apart.", "This is the lowest state found from ten collinear starts. The list's distances and energies, per Mn, are from rougher runs with fewer k-points, on the structure relaxed from parallel spins. With the two compared states relaxed and with the full k-points, this state lies 374 meV per Mn below parallel spins. The order that is lowest in the list ends 2.8 meV per Mn above this one. The list leaves out further states, from −239 up.", "By our own fit to the orders' energies, the couplings compete. So a non-collinear order, which this search leaves out, may be lower.", "The ground state's bands, in r²SCAN, touch or overlap only slightly, and that functional can close a real gap."]}}